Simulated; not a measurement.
{"formula": "PtSe4", "space_group": "P2_1/c", "property": "phonon spectrum", "method": {"name": "harmonic phonons by finite displacements in r²SCAN+rVV10", "program": "The DFT code for the forces and phonopy 4.13 for the interpolation, with our own scripts for the force constants and sums", "known_error": "In our tests on crystals that r²SCAN makes metals without moments, the entropy at 298 K was typically 2% from the measured one and at worst 13% too low (13 crystals), the highest optical frequency at Γ, without any longitudinal shift, typically 4% and at worst 14% (14), and the zone's boundary wasn't tested."}, "notes": ["The force constants are from frozen waves at 8 distinct wavevectors, on a superlattice that is at least 9 Å across. The softest waves were calculated again with more k-points.", "The electrons are smeared by 0.15 eV, which weakens any anomaly that comes from the Fermi surface.", "The sums over the modes are given whether or not the crystal survives to each temperature, and leave out anharmonicity, thermal expansion and the electrons' part.", "The k-points can move a metal's low modes far: in our tests a denser mesh raised one by half in one metal, and made a large imaginary one real in another.", "An instability that the Fermi surface causes between the calculated wavevectors could be missed, as could a weak one to a uniform strain.", "The Debye temperature is that of a Debye spectrum with the same mean frequency, and can lie far from the usual one, which rests on the sound waves.", "The dispersion's lines are in the reciprocal axes of the conventional cell, and run from Γ up to the wave that doubles the primitive cell. A point with * is interpolated, which is least sure for the lowest branches, and can make a real mode imaginary. On a superlattice under 10 Å across, a low mode with * can be off by half or more, as one was in our test of HfVGe.", "Wavevectors q are in the reciprocal axes of the conventional cell.", "The values leave out spin–orbit coupling."], "caution": "Some of these results are doubtful; see the notes after them.", "structure": {"cell": {"a": 6.639, "b": 4.978, "c": 6.886, "beta": 91.82}, "sites": [["Pt", "2a", 0, 0, 0], ["Se", "4e", 0.2007, 0.1945, 0.2816], ["Se", "4e", 0.2866, 0.6763, 0.9822]], "relaxed_in": "r²SCAN+rVV10", "starting_structure": "a calculated one from the Alexandria database"}, "values": {"has_imaginary_modes": null, "highest_frequency_cm-1": 262, "optical_frequencies_at_gamma_cm-1": [69, 72, 75, 90, 99, 100, 105, 116, 123, 134, 148, 151, 154, 167, 172, 176, 184, 189, 197, 207, 215, 218, 222, 236, 244, 259, 261], "frequencies_at_zone_boundary_cm-1": {"q = (1/2, 0, 0)": [10, 18, 42, 72, 74, 80, 91, 97, 97, 102, 117, 122, 135, 151, 153, 153, 166, 172, 178, 185, 191, 202, 209, 215, 217, 223, 234, 245, 259, 262], "q = (0, 0, 1/2)": [41, 41, 60, 60, 74, 74, 87, 87, 98, 98, 119, 119, 143, 143, 161, 161, 164, 164, 178, 178, 193, 193, 211, 211, 219, 219, 252, 252, 257, 257], "q = (1/2, 0, 1/2)": [46, 46, 64, 64, 75, 75, 86, 86, 93, 93, 122, 122, 142, 142, 163, 163, 166, 166, 177, 177, 195, 195, 213, 213, 218, 218, 252, 252, 257, 257], "q = (0, 1/2, 1/2)": [57, 57, 72, 72, 82, 82, 95, 95, 106, 106, 116, 116, 139, 139, 139, 139, 174, 174, 179, 179, 203, 203, 209, 209, 227, 227, 244, 244, 255, 255], "q = (1/2, 1/2, 0)": [58, 58, 74, 74, 79, 79, 95, 95, 106, 106, 117, 117, 129, 129, 148, 148, 156, 156, 188, 188, 200, 200, 214, 214, 221, 221, 246, 246, 258, 258], "q = (0, 1/2, 0)": [58, 58, 71, 71, 81, 81, 97, 97, 110, 110, 116, 116, 129, 129, 148, 148, 157, 157, 187, 187, 201, 201, 213, 213, 222, 222, 247, 247, 258, 258], "q = (1/2, 1/2, 1/2)": [58, 58, 68, 68, 83, 83, 92, 92, 106, 106, 112, 112, 139, 139, 140, 140, 173, 173, 179, 179, 206, 206, 208, 208, 225, 225, 243, 243, 255, 255]}, "dispersion_cm-1": {"(ζ, 0, 0)": {"ζ = 0": [0, 0, 0, 69, 72, 75, 90, 99, 100, 105, 116, 123, 134, 148, 151, 154, 167, 172, 176, 184, 189, 197, 207, 215, 218, 222, 236, 244, 259, 261], "ζ = 1/4*": [9, 13, 29, 70, 74, 78, 91, 98, 99, 104, 116, 122, 135, 151, 151, 154, 166, 172, 177, 184, 190, 200, 208, 215, 218, 223, 235, 244, 259, 261], "ζ = 1/2": [10, 18, 42, 72, 74, 80, 91, 97, 97, 102, 117, 122, 135, 151, 153, 153, 166, 172, 178, 185, 191, 202, 209, 215, 217, 223, 234, 245, 259, 262]}, "(0, ζ, 0)": {"ζ = 0": [0, 0, 0, 69, 72, 75, 90, 99, 100, 105, 116, 123, 134, 148, 151, 154, 167, 172, 176, 184, 189, 197, 207, 215, 218, 222, 236, 244, 259, 261], "ζ = 1/4*": [28, 38, 57, 70, 75, 84, 96, 100, 103, 103, 116, 120, 134, 139, 145, 154, 160, 164, 183, 189, 190, 206, 206, 213, 221, 222, 243, 246, 258, 260], "ζ = 1/2": [58, 58, 71, 71, 81, 81, 97, 97, 110, 110, 116, 116, 129, 129, 148, 148, 157, 157, 187, 187, 201, 201, 213, 213, 222, 222, 247, 247, 258, 258]}, "(0, 0, ζ)": {"ζ = 0": [0, 0, 0, 69, 72, 75, 90, 99, 100, 105, 116, 123, 134, 148, 151, 154, 167, 172, 176, 184, 189, 197, 207, 215, 218, 222, 236, 244, 259, 261], "ζ = 1/4*": [16, 33, 43, 63, 72, 77, 86, 96, 98, 106, 116, 118, 144, 146, 148, 156, 168, 173, 175, 183, 190, 197, 208, 214, 216, 223, 242, 248, 258, 261], "ζ = 1/2": [41, 41, 60, 60, 74, 74, 87, 87, 98, 98, 119, 119, 143, 143, 161, 161, 164, 164, 178, 178, 193, 193, 211, 211, 219, 219, 252, 252, 257, 257]}}, "density_of_states": {"bin_width_cm-1": 20, "percent_of_modes": [0, 2, 5, 9, 13, 7, 8, 9, 7, 9, 11, 5, 12, 1]}, "mean_frequency_cm-1": 151, "mean_frequency_by_element_cm-1": {"Pt": 134, "Se": 156}, "debye_temperature_of_the_mean_frequency_K": 290, "widest_gap_cm-1": 7, "branch_groups": [{"branches": 26, "range_cm-1": [0, 227], "kinetic_energy_percent": {"Se": 77, "Pt": 23}}, {"branches": 4, "range_cm-1": [234, 262], "kinetic_energy_percent": {"Se": 98}}], "zero_point_energy_meV_per_atom": 28.1, "vibrational_free_energy_meV_per_atom": {"50 K": 27, "100 K": 23, "200 K": 1, "298 K": -31, "600 K": -175, "1000 K": -424}, "vibrational_entropy_J_per_K_mol_atoms": {"50 K": 4.6, "100 K": 13.3, "200 K": 27.2, "298 K": 36.4, "600 K": 53.3, "1000 K": 66.0}, "isochoric_heat_capacity_J_per_K_mol_atoms": {"50 K": 8.4, "100 K": 16.9, "200 K": 22.3, "298 K": 23.7, "600 K": 24.6, "1000 K": 24.8}, "isochoric_specific_heat_at_298_K_J_per_g_K": 0.232, "mean_on_site_force_constant_N_per_m": {"Pt": 250, "Se": 133}, "rms_displacement_along_one_axis_at_298_K_Å": null, "rms_displacement_along_one_axis_at_0_K_Å": null, "rms_displacement_by_axis_at_298_K_Å": null}, "ground_state": {"method": "r²SCAN+rVV10", "program": "dft", "energy_above_hull_meV_per_atom": 64, "magnetic_order": "none"}, "notes_on_the_results": {"notes": ["The zone's boundary is listed only where a wave doubles the cell. The softest mode there has 62% of its kinetic energy on Se and 38% on Pt, and moves the atoms mostly along b.", "A mode at Γ or on the zone's boundary is too soft, beside the calculation's noise, to be sure of its frequency or that it's real, so the displacements are unsettled and may be far off, and the sums at 50 to 200 K are less sure than the rest.", "It's calculated as a metal, without LO–TO splitting, so if the real crystal has a gap, the top of each band of modes may be too low."]}, "run_times": {"this_property": ["r²SCAN+rVV10 single point, 88 runs: from 17 s (10 atoms, 384 k-points) to 1.9 min (20 atoms, 480 k-points) on 16 vCPUs, summing to 92 min.", "phonopy, phonon spectrum and thermal properties from given force constants (10 atoms): 2 s on 4 vCPUs (AMD EPYC).", "phonopy, phonon density of states from given force constants (10 atoms): 2 s on 4 vCPUs (AMD EPYC).", "phonopy, phonon dispersion from given force constants (10 atoms): 1 s on 4 vCPUs (AMD EPYC).", "Together these used 24 vCPU-hours."]}}